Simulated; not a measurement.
{"formula": "BaLaMgSbO6", "space_group": "F-43m", "property": "Seebeck coefficient against doping and temperature", "of": {"carriers": "electrons"}, "method": {"name": "Boltzmann equation at a constant relaxation time, on HSE06's bands with spin–orbit coupling", "program": "The DFT code and BoltzTraP2 26.3.1", "known_error": "In our only tests with gaps over 1 eV in r²SCAN, on three oxides and TiCoSb, whose gaps reach 2.2 eV, it fell short of all 14 measured coefficients, typically by a third. Our tests had bands that were fitted to HSE06's levels at fewer k-points."}, "notes": ["Each mass is that of one parabolic band with as many electrons and the same conductivity or Seebeck coefficient.", "While one sign of carrier conducts, the coefficient depends on how the relaxation time changes with energy, and not on its length. The second set of values has scattering in proportion to the density of states, which in doped crystals missed measurements by more, nearly always falling short, and sometimes had the wrong sign.", "Doping only moves the Fermi level in the static crystal's bands, which is crude at 10²¹ per cm³. Phonon drag and polarons are left out, and whether the crystal can be so doped or so heated isn't calculated.", "The remaining notes are on the crystal's structure and ground state.", "The gap in r²SCAN is typically 20 to 30% too narrow, by our tests."], "caution": "The crystal's structure or ground state is in some doubt; see the notes after the results.", "structure": {"cell": {"a": 8.038}, "sites": [["Ba", "4a", 0, 0, 0], ["La", "4b", 0.5, 0.5, 0.5], ["Mg", "4c", 0.25, 0.25, 0.25], ["Sb", "4d", 0.75, 0.75, 0.75], ["O", "24g", 0.5048, 0.25, 0.25]], "relaxed_in": "r²SCAN", "starting_structure": "a calculated one from the Alexandria database"}, "values": {"net_doping_per_cm3": [1e+18, 1e+19, 1e+20, 1e+21], "seebeck_coefficient_microvolt_per_K": {"300 K": [-485, -290, -123, -35], "600 K": [-586, -389, -203, -68], "900 K": [-645, -447, -255, -97]}, "seebeck_coefficient_with_scattering_by_density_of_states_microvolt_per_K": {"300 K": [-433, -239, -79, -15], "600 K": [-525, -328, -146, -31], "900 K": [-580, -383, -194, -48]}, "conductivity_over_relaxation_time_1e18_per_ohm_m_s": {"300 K": [0.048, 0.48, 4.7, 41], "600 K": [0.046, 0.46, 4.6, 40], "900 K": [0.044, 0.44, 4.4, 39]}, "fermi_level_above_the_conduction_band_bottom_eV": {"300 K": [-0.08, -0.02, 0.08, 0.32], "600 K": [-0.22, -0.1, 0.04, 0.31], "900 K": [-0.38, -0.2, 0.0, 0.29]}, "conductivity_mass_in_electron_masses": {"300 K": [0.59, 0.59, 0.6, 0.68], "600 K": [0.61, 0.61, 0.62, 0.7], "900 K": [0.64, 0.64, 0.64, 0.73]}, "seebeck_mass_in_electron_masses": {"300 K": [0.93, 0.94, 1.0, 1.2], "600 K": [1.0, 1.0, 1.1, 1.2], "900 K": [1.1, 1.1, 1.1, 1.2]}, "highest_power_factor_over_relaxation_time_1e10_W_per_m_K2_s": {"300 K": 7.2, "600 K": 22, "900 K": 39}, "doping_at_that_power_factor_per_cm3": {"300 K": 2e+20, "600 K": 3e+20, "900 K": 5e+20}, "seebeck_coefficient_at_that_power_factor_microvolt_per_K": {"300 K": -94, "600 K": -124, "900 K": -138}, "with_a_coefficient_of_at_least_100_microvolt_per_K": {"highest_power_factor_over_relaxation_time_1e10_W_per_m_K2_s": {"300 K": 7.2}, "doping_at_that_power_factor_per_cm3": {"300 K": 2e+20}, "seebeck_coefficient_at_that_power_factor_microvolt_per_K": {"300 K": -101}}, "gap_of_these_bands_eV": 5.23}, "ground_state": {"method": "r²SCAN", "program": "dft", "energy_above_hull_meV_per_atom": 50, "magnetic_order": "none"}, "notes_on_the_results": {"notes": ["HSE06's levels were calculated at every k-point. A rough fit to them, from r²SCAN's bands, served only to choose the first of those k-points.", "The bands have a gap of 5.23 eV, against a gap of 3.85 eV in r²SCAN with spin–orbit coupling. HSE06 places f bands only roughly, so these results would be unreliable if the narrow f bands of La lay near a band edge, which this calculation doesn't tell.", "Within 0.3 eV of their bottom, the conduction bands have minima at Γ (one valley, shared by 2 bands) and at Γ (one valley, 0.09 eV higher).", "The sums count the calculated bands' states within 1.2 eV of the band edges, with BoltzTraP2's limit on the Fermi function's argument (fd._FD_XMAX) set to 60. For the second set, our script finds the mean squared velocity at each energy in bins of 0.005 meV, on up to eight randomly shifted k-meshes.", "BoltzTraP2 interpolated the bands from 65 k-points that symmetry leaves distinct, and misses further points near the edges by about 1 meV. As a check, the sums were repeated with those further points in the interpolation, with other random shifts. That changes the given tables of Seebeck coefficients and conductivities by 1% or less, with a coefficient's size taken as at least 86 μV/K and at most 500.", "The highest power factor is sought among the dopings of 10¹⁷ to 10²¹ per cm³ that give the coefficient the carriers' own sign, and leave the Fermi level within 0.5 eV of the gap. At 300 K its coefficient is under 100 μV/K in size, so the carriers' own conduction of heat would leave a poor thermoelectric.", "The remaining notes are on the crystal's structure and ground state.", "The crystal lies 50 meV per atom above another structure of this formula, one from our own calculations in space group P2_1/m."]}, "run_times": {"this_property": ["r²SCAN+SOC single point with band energies, 4 runs (10 atoms, 4×4×4 k-mesh): from 15 s (bands at 4 k-points) to 40 s (bands at 20 k-points) on 4 vCPUs (Intel Xeon), summing to 1.9 min.", "r²SCAN+SOC single point with band energies (10 atoms, 4×4×4 k-mesh, bands at 78 k-points): 26 s on 16 vCPUs (Intel Xeon).", "Gaussian-process model of a hybrid's correction to the bands, 5 runs: 1 to 8 s each on 4 vCPUs (AMD EPYC), summing to 17 s.", "HSE06+SOC single point with band energies, 4 runs (10 atoms, 3×3×3 k-mesh, light settings): from 73 s (bands at 20 k-points) to 2.0 min (bands at 28 k-points) on 16 vCPUs (Intel Xeon), summing to 6.8 min.", "HSE06+SOC single point with band energies (10 atoms, 3×3×3 k-mesh, bands at 108 k-points, light settings): 8.4 min on 16 vCPUs (Intel Xeon).", "BoltzTraP2, band interpolation and Boltzmann transport, 2 runs (10 atoms, 32 bands): 40 s (65 irreducible k-points) and 40 s (93 irreducible k-points) on 4 vCPUs (AMD EPYC).", "BoltzTraP2, band interpolation and search for valleys (10 atoms, 32 bands, 65 irreducible k-points): 4 s on 4 vCPUs (AMD EPYC).", "Together these used 4.4 vCPU-hours."]}}